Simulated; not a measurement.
{"title": "First ligand exchange, on hydroxylated wurtzite ZnO(10-10), with 3.0 terminal OH, 3.0 bridging OH and 3.0 H₂O per nm²: MgCp₂ binds at O–H and loses Cp as CpH", "sort": "first ligand exchange", "process": "Steps of this sort occur in a precursor's half-cycle of atomic layer deposition. These molecules and this surface are one of many combinations that were calculated for comparison, and need not be a working process.", "equation": "O–H* + MgCp₂ → O–Mg(C₅H₅)* + CpH", "notation": "A star marks what is bound to the surface. Cp is cyclopentadienyl.", "surface": "hydroxylated wurtzite ZnO(10-10), with 3.0 terminal OH, 3.0 bridging OH and 3.0 H₂O per nm²", "molecules": ["MgCp₂, bis(cyclopentadienyl)magnesium", "CpH, cyclopentadiene"], "series": [{"series": "on several surfaces: MgCp₂ binds at X–H and loses Cp as CpH", "what_changes": "the surface", "here": "hydroxylated wurtzite ZnO(10-10), with 3.0 terminal OH, 3.0 bridging OH and 3.0 H₂O per nm²"}], "method": {"slab": "The slab was cut from the bulk crystal, with 4 bilayers, of which the lowest 2 are held. Water was partly split on it, at places that were sought with the learned potential PET-MAD and ranked in r²SCAN+rVV10. Its back has the same ending, which is held too. The cell has r²SCAN+rVV10's own lattice constants. For this record DFT relaxed all but the 88 held atoms of the slab's 176 (Zn₆₄H₃₂O₈₀), in a periodic cell of 12.90 by 10.39 Å at 90° (1.34 nm²) that is 30 Å high.", "dft": "Plane-wave PAW DFT in our DFT code, with a cutoff of 540 eV (around which the plane waves fade out), the Γ point alone, Gaussian smearing of 0.01 eV and a dipole correction. Each gas is one molecule in a box, at the same cutoff. Structures were converged on r²SCAN+rVV10's own forces, to 0.03 eV/Å unless a doubt says otherwise, by our optimiser, in which a learned potential only chooses the next point. Each energy is then a single point with a search for lower electronic states, magnetic ones included. The values in HSE06-D3(BJ), rev-vdW-DF2 and RPBE are such single points on r²SCAN+rVV10's structures, and not those methods' own minima or saddles. RPBE has no dispersion term, so can put a state that dispersion binds, as it does a large adsorbed molecule, far too high.", "search": "Paths were searched with the potential PET-MAD (PET-MAD-S 1.6, learned from r²SCAN without spin), with D3(BJ) added. From 30 choices of reacting atoms it relaxed 239 poses with the bonds half made, tried to climb from 33 of them to saddles, and drove the bonds from 20 other starts, and found 46 paths, repeats included. The choices were of these sorts: at an OH bonded to one Zn, with that group's own hydrogen; at an OH₂ bonded to one Zn, with that group's own hydrogen; at an OH bonded to three Zn, with that group's own hydrogen; at an OH₂ bonded to one Zn, with the proton of a neighbour, an OH bonded to one Zn; at an OH bonded to three Zn, with the proton of a neighbour, an OH bonded to one Zn; at an OH bonded to one Zn, with the proton of a neighbour, an OH bonded to three Zn; at an OH bonded to one Zn, with the proton of a neighbour, an OH₂ bonded to one Zn; at an OH₂ bonded to one Zn, with that group's own hydrogen, from a start that also touches an O atom bonded to three Zn; and 4 more. A second learned potential made 187 further searches for saddles and relaxed 200 poses of the adsorbed gas. The path that is given began as the second potential's proposal. 10 of the lowest paths were then tried in DFT. The record gives one that runs downhill from the gas if there is one, and otherwise the lowest, preferring those without side reactions. Each saddle has a negative curvature in DFT, and was followed down on both sides. A lower path, or another reaction altogether, may exist. Any barrier between the gas and the path's start wasn't searched for in DFT.", "zero_point_terms": "They are harmonic, from the vibrations of 18 atoms at and around the reacting bonds, with all the others held. Each is for r²SCAN+rVV10's own states, and needn't suit a method whose value is between others. None is given for a value whose free molecule isn't wholly among those atoms. ", "warnings": "The optimiser's points go through the program's interface for dynamics, which can warn of a trajectory's energy whenever the search jumps to an unrelated structure. A real change of electronic state at a given structure shows against its single point, and is then listed as a doubt."}, "known_errors": ["This sort of step missed our check against measurements. Against 4 measured apparent activation energies, of silanes with silica's OH and of water with Al–CH₃, with zero-point terms added, r²SCAN+rVV10 was off by 0.27 eV on average (31% of their mean size), and too low in 2. On the same structures the error was 0.26 eV (30%) in HSE06-D3(BJ), 0.28 eV (33%) in rev-vdW-DF2, 0.48 eV (56%) in RPBE. Of 5 differences over 0.3 eV between those cases, r²SCAN+rVV10 had the right sign in 3, and was off by 0.45 eV (55%) on average. One reference was measured in supercritical CO₂, and one is our slope through two measured rates. No barrier of a metal precursor, or on a nitride, was checked. As a rough test of energies, one molecule's ligand exchanges in r²SCAN+rVV10 released this share of a whole cycle's measured heat, which includes the film's condensation: 72% for Al₂O₃.", "In 97 random steps of this kind, searched with one potential, a second search with twice the tries found a path more than 0.1 eV lower, or one with no barrier, in 16, where barriers averaged 0.9 eV. Three slower ones hadn't ended, and neither search can find a mechanism that wasn't among its routes.", "On our structures, mostly of non-metals, VASP's single points repeated 133 of r²SCAN+rVV10's barriers to 0.008 eV on average (1% of their mean size), and 159 reaction energies to 0.012 eV (1%). A finer k-mesh moved such values by under 0.01 eV on average (under 1%), and by 0.17 eV at most.", "Energies are electronic ones, extrapolated to no smearing, with no zero-point, thermal or entropy terms and no spin–orbit coupling. They hold for this slab and coverage, and the slab's size wasn't varied for this case."], "doubts": ["Some of these results are doubtful; see the notes after them."], "reacting_bonds": {"site_and_mechanism": "at an OH bonded to one Zn, with the proton of a neighbour, an OH₂ bonded to one Zn", "bonds_to_form": ["H169–C188", "Mg177–O164"], "bonds_to_break": ["O162–H169"], "bonds_free_to_break_or_stay": ["Mg177–C188", "Mg177–C189", "Mg177–C190", "Mg177–C191", "Mg177–C192"]}, "outcome": "One saddle was found on the path. The path's largest rise is from the path's end to the products apart.", "values": [{"quantity": "barrier", "definition": "The energy of the saddle less that of the path's start.", "eV": {"r²SCAN+rVV10": 0.47, "HSE06-D3(BJ)": 0.53, "rev-vdW-DF2": 0.4, "RPBE": 0.27}, "agreement": "The slab's 3 methods with dispersion span 0.13 eV, or 28% of r²SCAN+rVV10's value.", "zero_point_term_to_add_eV": {"r²SCAN+rVV10": -0.11}}, {"quantity": "saddle's energy from the gas", "definition": "The energy of the saddle less that of the reactants apart. It's negative where the saddle lies below the gas's level.", "eV": {"r²SCAN+rVV10": -0.96, "HSE06-D3(BJ)": -0.89, "rev-vdW-DF2": -0.73, "RPBE": 0.74}, "agreement": "The slab's 3 methods with dispersion agree on the sign, and span 0.23 eV, or 24% of r²SCAN+rVV10's value. RPBE, without dispersion, has the opposite sign to r²SCAN+rVV10."}, {"quantity": "reverse barrier", "definition": "The energy of the saddle less that of the path's end.", "eV": {"r²SCAN+rVV10": 0.77, "HSE06-D3(BJ)": 0.84, "rev-vdW-DF2": 0.81, "RPBE": 1.1}, "agreement": "The slab's 3 methods with dispersion span 0.07 eV, or 9% of r²SCAN+rVV10's value.", "zero_point_term_to_add_eV": {"r²SCAN+rVV10": -0.15}}, {"quantity": "largest rise", "definition": "Each method's own largest rise from one state to a later one, between the reactants and the products, among the states that it calculated. In r²SCAN+rVV10 it's from the path's end to the products apart.", "eV": {"r²SCAN+rVV10": 0.69, "HSE06-D3(BJ)": 0.64, "rev-vdW-DF2": 0.57, "RPBE": 0.74}, "agreement": "The slab's 3 methods with dispersion span 0.12 eV, or 17% of r²SCAN+rVV10's value.", "zero_point_term_to_add_eV": {"r²SCAN+rVV10": -0.04}}, {"quantity": "adsorption energy", "definition": "The energy of the path's start less that of the reactants apart. It's negative where the gas binds. The value includes a change of the surface's own, in which H159–O162 parted. In that state a ligand has slipped on its centre (Mg177–C188, Mg177–C189 and Mg177–C192 parted). Only places near the reacting sites were searched.", "eV": {"r²SCAN+rVV10": -1.43, "HSE06-D3(BJ)": -1.43, "rev-vdW-DF2": -1.13, "RPBE": 0.48}, "agreement": "The slab's 3 methods with dispersion agree on the sign, and span 0.30 eV, or 21% of r²SCAN+rVV10's value. RPBE, without dispersion, has the opposite sign to r²SCAN+rVV10."}, {"quantity": "reaction energy", "definition": "The energy of the products apart less that of the reactants apart. It's negative where the step releases energy. The surface after was relaxed from this path's end, and may not be in its lowest form.", "eV": {"r²SCAN+rVV10": -1.04, "HSE06-D3(BJ)": -1.09, "rev-vdW-DF2": -0.97, "RPBE": -0.55}, "agreement": "The slab's 3 methods with dispersion agree on the sign, and span 0.12 eV, or 12% of r²SCAN+rVV10's value. RPBE, without dispersion, has the same sign as r²SCAN+rVV10."}, {"quantity": "reaction energy to the lowest product found", "definition": "The same equation's energy, to the lowest product of a separate search over sites and conformers, which a learned potential proposed and DFT relaxed. No path to that product was calculated. This case's series take this value. Its route or site, before it relaxed: at an OH₂ bonded to one Zn, with that group's own hydrogen, from a start that also touches an O atom bonded to three Zn. In it O147 is bonded to Zn140, Zn128, Zn134 and Mg177; O167 is bonded to H160, Zn144 and Mg177; Mg177 is bonded to O167, O147, O168, C180, C179, C181, C178 and C182.", "eV": {"r²SCAN+rVV10": -1.3, "HSE06-D3(BJ)": -1.35, "rev-vdW-DF2": -1.2, "RPBE": -0.64}, "agreement": "The slab's 3 methods with dispersion agree on the sign, and span 0.15 eV, or 12% of r²SCAN+rVV10's value. RPBE, without dispersion, has the same sign as r²SCAN+rVV10."}, {"quantity": "reaction energy before anything leaves", "definition": "The energy of the path's end less that of the reactants apart.", "eV": {"r²SCAN+rVV10": -1.73, "HSE06-D3(BJ)": -1.74, "rev-vdW-DF2": -1.54, "RPBE": -0.36}, "agreement": "The slab's 3 methods with dispersion agree on the sign, and span 0.20 eV, or 12% of r²SCAN+rVV10's value. RPBE, without dispersion, has the same sign as r²SCAN+rVV10."}, {"quantity": "desorption energy of what leaves", "definition": "The energy of the products apart less that of the path's end. It includes the surface's relaxation afterwards, and no barrier to it was searched for.", "eV": {"r²SCAN+rVV10": 0.69, "HSE06-D3(BJ)": 0.64, "rev-vdW-DF2": 0.57, "RPBE": -0.2}, "agreement": "The slab's 3 methods with dispersion agree on the sign, and span 0.12 eV, or 17% of r²SCAN+rVV10's value. RPBE, without dispersion, has the opposite sign to r²SCAN+rVV10.", "zero_point_term_to_add_eV": {"r²SCAN+rVV10": -0.04}}], "rate_constants": {"about": "log₁₀ of rates in s⁻¹ over one saddle at one site, by harmonic transition-state theory. Each takes its method's energies, and r²SCAN+rVV10's quantum vibrations of the atoms that the zero-point terms cover, with those under 50 cm⁻¹ raised to that. The spread is that of the methods with dispersion. It isn't the whole error, since tunnelling, other paths, anharmonic motion and the other atoms' entropy are left out. None is given where a barrier is too low for the theory, or from a molecule that the method binds by under 3kT. They haven't been checked against measurements, and aren't rates of growth or etching.", "tables": [{"of": "From the path's start over the saddle. The molecule can desorb instead, so this doesn't rank gases by how readily they react. Another stretch of the step rises by more than this barrier, so the whole step can be slower. ", "rates": [{"celsius": 100, "log10_per_second": {"r²SCAN+rVV10": 8.0, "HSE06-D3(BJ)": 7.1, "rev-vdW-DF2": 9.0, "RPBE": null}, "spread_in_decades": 1.9}, {"celsius": 200, "log10_per_second": {"r²SCAN+rVV10": 9.1, "HSE06-D3(BJ)": 8.4, "rev-vdW-DF2": 9.8, "RPBE": null}, "spread_in_decades": 1.4}, {"celsius": 300, "log10_per_second": {"r²SCAN+rVV10": 9.8, "HSE06-D3(BJ)": 9.2, "rev-vdW-DF2": 10.4, "RPBE": null}, "spread_in_decades": 1.2}, {"celsius": 400, "log10_per_second": {"r²SCAN+rVV10": 10.3, "HSE06-D3(BJ)": 9.8, "rev-vdW-DF2": 10.8, "RPBE": null}, "spread_in_decades": 1.0}]}, {"of": "Backwards from the path's end over the saddle. The molecule can desorb instead, so this doesn't rank gases by how readily they react.", "rates": [{"celsius": 100, "log10_per_second": {"r²SCAN+rVV10": 3.7, "HSE06-D3(BJ)": 2.8, "rev-vdW-DF2": 3.2, "RPBE": null}, "spread_in_decades": 0.9}, {"celsius": 200, "log10_per_second": {"r²SCAN+rVV10": 5.5, "HSE06-D3(BJ)": 4.8, "rev-vdW-DF2": 5.1, "RPBE": null}, "spread_in_decades": 0.7}, {"celsius": 300, "log10_per_second": {"r²SCAN+rVV10": 6.7, "HSE06-D3(BJ)": 6.1, "rev-vdW-DF2": 6.4, "RPBE": null}, "spread_in_decades": 0.6}, {"celsius": 400, "log10_per_second": {"r²SCAN+rVV10": 7.6, "HSE06-D3(BJ)": 7.0, "rev-vdW-DF2": 7.3, "RPBE": null}, "spread_in_decades": 0.6}]}]}, "states": {"about": "All of these are r²SCAN+rVV10's, unless a key names another method. An atom's number is its place in the cell, and a bonded neighbour is any atom within about 1.3 times the sum of the covalent radii, which at a saddle can be a mere contact. Energies count from the surface before the step, with any arriving gas far away. An imaginary wavenumber is from DFT's curvature along a direction that the optimiser's model gave, so its size is a lower limit. Stiff vibrations are the harmonic ones above 1300 cm⁻¹, of the atoms around the reacting bonds alone. A slab's gap and edges are those of the whole thin slab at its k-points, surface states and underside included, so they aren't the material's own. Where a molecule has no bound empty level, its LUMO is a state of its box. The dipole is the whole cell's, and is positive where its positive end is on top.", "in_order": [{"state": "the surface before the step", "is": "a minimum", "lengths_Å": {"O162–H169": 1.0}, "stiff_vibrations_per_cm": [1697, 3006, 3071, 3840], "bonded_neighbours_Å": {"O162": "H169 1.00, H159 1.00, Zn141 2.02", "O164": "H173 0.96, Zn149 1.93", "H169": "O162 1.00"}, "bader_charges_e": {"O162": -1.26, "O164": -1.25, "H169": 0.64}, "gap_eV": {"r²SCAN+rVV10": 1.8, "HSE06-D3(BJ)": 3.14}, "band_edges_from_the_vacuum_eV": {"r²SCAN+rVV10": {"highest_filled": -5.87, "lowest_empty": -4.07}, "HSE06-D3(BJ)": {"highest_filled": -6.81, "lowest_empty": -3.67}}, "dipole_e_Å": -0.04}, {"state": "the arriving gas", "is": "a molecule of MgC₁₀H₁₀", "lengths_Å": {"Mg177–C188": 2.32, "Mg177–C189": 2.32, "Mg177–C190": 2.32, "Mg177–C191": 2.32, "Mg177–C192": 2.32}, "bonded_neighbours_Å": {"Mg177": "10 C at 2.32 to 2.32", "C188": "H193 1.08, C192 1.42, C189 1.42, Mg177 2.32", "C189": "H194 1.08, C190 1.42, C188 1.42, Mg177 2.32", "C190": "H195 1.08, C189 1.42, C191 1.42, Mg177 2.32", "C191": "H196 1.08, C192 1.42, C190 1.42, Mg177 2.32", "C192": "H197 1.08, C188 1.42, C191 1.42, Mg177 2.32"}, "bader_charges_e": {"Mg177": 1.71, "C188": -0.2, "C189": -0.2, "C190": -0.2, "C191": -0.2, "C192": -0.2}, "homo_lumo_gap_eV": {"r²SCAN+rVV10": 5.27, "HSE06-D3(BJ)": 5.42}}, {"state": "the path's start", "is": "a minimum", "energy_eV": -1.43, "lengths_Å": {"H169–C188": 2.41, "Mg177–O164": 1.99, "O162–H169": 0.98, "Mg177–C188": 3.63, "Mg177–C189": 2.97, "Mg177–C190": 2.32, "Mg177–C191": 2.77, "Mg177–C192": 3.52}, "bonded_neighbours_Å": {"O162": "H169 0.98, Zn141 1.99, Mg177 2.04", "O164": "H173 0.96, Zn149 1.91, Mg177 1.99", "H169": "O162 0.98", "Mg177": "O164 1.99, O162 2.04, C190 2.32, C179 2.36, C178 2.39, C180 2.53, C182 2.57, C181 2.67", "C188": "H193 1.08, C189 1.41, C192 1.42", "C189": "H194 1.08, C188 1.41, C190 1.42", "C190": "H195 1.09, C189 1.42, C191 1.42, Mg177 2.32", "C191": "H196 1.08, C192 1.40, C190 1.42", "C192": "H197 1.08, C191 1.40, C188 1.42"}, "bader_charges_e": {"O162": -1.34, "O164": -1.34, "H169": 0.58, "Mg177": 1.74, "C188": -0.12, "C189": -0.1, "C190": -0.29, "C191": -0.11, "C192": -0.14, "sum over the atoms from the gas": 0.14}, "gap_eV": {"r²SCAN+rVV10": 0.19, "HSE06-D3(BJ)": 0.88}, "dipole_e_Å": -0.71, "other_bonds_since_the_reactants": "O146–H159 and O162–Mg177 formed, and H159–O162 parted"}, {"state": "the saddle", "is": "a saddle", "energy_eV": -0.96, "lengths_Å": {"H169–C188": 1.43, "Mg177–O164": 1.96, "O162–H169": 1.23, "Mg177–C188": 3.37, "Mg177–C189": 2.8, "Mg177–C190": 2.45, "Mg177–C191": 2.98, "Mg177–C192": 3.51}, "angles_deg": {"O162–H169–C188": 161, "Mg177–C188–H169": 44, "C188–Mg177–O164": 113, "C189–Mg177–O164": 96, "C190–Mg177–O164": 110, "C191–Mg177–O164": 138, "C192–Mg177–O164": 136}, "imaginary_wavenumber_per_cm": 1030, "bonded_neighbours_Å": {"O162": "H159 1.00, H169 1.23, Zn141 2.05, Mg177 2.06", "O164": "H173 0.96, Zn149 1.92, Mg177 1.96", "H169": "O162 1.23", "Mg177": "O164 1.96, O162 2.06, C179 2.32, C178 2.37, C190 2.45, C180 2.51, C182 2.58, C181 2.67", "C188": "H193 1.09, C189 1.44, C192 1.44", "C189": "H194 1.08, C190 1.39, C188 1.44", "C190": "H195 1.08, C189 1.39, C191 1.43, Mg177 2.45", "C191": "H196 1.08, C192 1.38, C190 1.43", "C192": "H197 1.08, C191 1.38, C188 1.44"}, "bader_charges_e": {"O162": -1.32, "O164": -1.35, "H169": 0.46, "Mg177": 1.74, "C188": -0.22, "C189": -0.09, "C190": -0.23, "C191": -0.07, "C192": -0.07}, "gap_eV": {"r²SCAN+rVV10": 0.94, "HSE06-D3(BJ)": 1.73}, "dipole_e_Å": -0.39, "other_bonds_since_the_reactants": "O162–Mg177 formed"}, {"state": "the path's end", "is": "a minimum", "energy_eV": -1.73, "lengths_Å": {"H169–C188": 1.1, "Mg177–O164": 1.97, "O162–H169": 2.83, "Mg177–C188": 3.55, "Mg177–C189": 2.74, "Mg177–C190": 2.77, "Mg177–C191": 3.56, "Mg177–C192": 3.94}, "bonded_neighbours_Å": {"O162": "H159 0.98, Zn141 1.94, Mg177 1.96", "O164": "H173 0.96, Zn149 1.94, Mg177 1.97", "H169": "C188 1.10", "Mg177": "O162 1.96, O164 1.97, C178 2.34, C182 2.39, C179 2.39, C180 2.46, C181 2.47", "C188": "H193 1.10, H169 1.10, C192 1.49, C189 1.49", "C189": "H194 1.08, C190 1.35, C188 1.49", "C190": "H195 1.08, C189 1.35, C191 1.46", "C191": "H196 1.08, C192 1.35, C190 1.46", "C192": "H197 1.08, C191 1.35, C188 1.49"}, "bader_charges_e": {"O162": -1.37, "O164": -1.34, "H169": 0.05, "Mg177": 1.74, "C188": 0.01, "C189": -0.11, "C190": -0.11, "C191": -0.03, "C192": -0.04}, "gap_eV": {"r²SCAN+rVV10": 1.28, "HSE06-D3(BJ)": 2.09}, "dipole_e_Å": 0.01, "other_bonds_since_the_reactants": "O162–Mg177 formed"}, {"state": "the surface after the step", "is": "a minimum", "lengths_Å": {"Mg177–O164": 1.95}, "stiff_vibrations_per_cm": [3397, 3803], "bonded_neighbours_Å": {"O162": "H159 0.98, Mg177 1.93, Zn141 1.94", "O164": "H173 0.96, Zn149 1.94, Mg177 1.95", "Mg177": "O162 1.93, O164 1.95, C178 2.32, C179 2.34, C182 2.37, C180 2.38, C181 2.40"}, "bader_charges_e": {"O162": -1.38, "O164": -1.35, "Mg177": 1.74}, "gap_eV": {"r²SCAN+rVV10": 1.48, "HSE06-D3(BJ)": 2.31}, "band_edges_from_the_vacuum_eV": {"r²SCAN+rVV10": {"highest_filled": -5.69, "lowest_empty": -4.22}, "HSE06-D3(BJ)": {"highest_filled": -6.14, "lowest_empty": -3.82}}, "dipole_e_Å": -0.15, "other_bonds_since_the_reactants": "O162–Mg177 formed"}, {"state": "the leaving gas", "is": "a molecule of C₅H₆", "lengths_Å": {"H169–C188": 1.1}, "bonded_neighbours_Å": {"H169": "C188 1.10", "C188": "H169 1.10, H193 1.10, C189 1.50, C192 1.50", "C189": "H194 1.08, C190 1.35, C188 1.50", "C190": "H195 1.08, C189 1.35, C191 1.46", "C191": "H196 1.08, C192 1.35, C190 1.46", "C192": "H197 1.08, C191 1.35, C188 1.50"}, "bader_charges_e": {"H169": 0.03, "C188": 0.02, "C189": -0.05, "C190": -0.04, "C191": -0.04, "C192": -0.05}, "homo_lumo_gap_eV": {"r²SCAN+rVV10": 4.15, "HSE06-D3(BJ)": 5.0}}]}, "structures": {"about": "Positions in Å of the reacting groups and the atoms that hold them, with the vacuum along +z. The slab is periodic in its plane, so two bonded atoms may be printed a cell apart. The minima and saddles are r²SCAN+rVV10's.", "the path's start": "Zn141 4.81 7.82 17.94; Zn149 1.61 7.75 17.76; H159 4.84 5.08 18.48; O162 4.66 6.35 19.28; O164 1.69 6.93 19.49; H169 5.39 6.58 19.90; H173 0.83 6.84 19.91; Mg177 3.17 6.31 20.66; C178 2.74 5.01 22.62; C179 3.61 4.28 21.78; C180 2.85 3.80 20.69; C181 1.51 4.23 20.86; C182 1.45 4.99 22.05; H183 3.00 5.49 23.56; H184 4.66 4.08 21.97; H185 3.25 3.17 19.90; H186 0.67 3.99 20.23; H187 0.56 5.44 22.46; C188 5.76 8.84 20.64; C189 4.38 9.02 20.83; C190 3.96 8.13 21.86; C191 5.10 7.41 22.30; C192 6.21 7.84 21.55; H193 6.40 9.41 19.98; H194 3.75 9.74 20.34; H195 3.01 8.17 22.37; H196 5.14 6.70 23.11; H197 7.23 7.55 21.74", "the saddle": "Zn141 4.78 7.82 17.69; Zn149 1.59 7.76 17.74; H159 4.87 5.73 18.97; O162 4.58 6.62 19.34; O164 1.63 7.19 19.58; H169 5.32 7.35 20.00; H173 0.74 7.03 19.92; Mg177 3.05 6.46 20.71; C178 2.56 5.18 22.63; C179 3.49 4.48 21.82; C180 2.79 3.97 20.70; C181 1.43 4.34 20.83; C182 1.29 5.10 22.01; H183 2.77 5.65 23.58; H184 4.54 4.32 22.04; H185 3.24 3.37 19.92; H186 0.61 4.07 20.17; H187 0.37 5.52 22.39; C188 5.78 8.45 20.79; C189 4.43 8.89 21.02; C190 3.95 8.23 22.15; C191 5.02 7.46 22.71; C192 6.14 7.63 21.92; H193 6.48 9.00 20.17; H194 3.87 9.57 20.39; H195 2.98 8.38 22.60; H196 4.96 6.84 23.59; H197 7.11 7.17 22.09", "the path's end": "Zn141 4.81 7.81 17.81; Zn149 1.59 7.73 17.70; H159 4.85 5.82 19.04; O162 4.61 6.71 19.39; O164 1.54 6.86 19.43; H169 5.57 8.71 21.14; H173 0.65 6.79 19.79; Mg177 3.09 6.40 20.57; C178 3.42 5.32 22.63; C179 4.09 4.52 21.68; C180 3.11 3.94 20.83; C181 1.84 4.38 21.26; C182 2.02 5.24 22.37; H183 3.88 5.88 23.43; H184 5.16 4.38 21.60; H185 3.33 3.27 20.01; H186 0.89 4.10 20.83; H187 1.24 5.71 22.94; C188 4.78 9.35 21.57; C189 3.45 9.08 20.96; C190 2.58 8.75 21.94; C191 3.27 8.77 23.22; C192 4.56 9.11 23.02; H193 5.09 10.38 21.36; H194 3.23 9.22 19.90; H195 1.52 8.55 21.81; H196 2.81 8.53 24.17; H197 5.32 9.21 23.77"}, "notes_on_the_results": {"doubts": ["By the path's start, H159–O162 parted too. The equation doesn't show that, and the energies include it.", "The path starts where Mg177–C188 and Mg177–C192 parted already. No path up to there was converged, so a higher saddle may come first."]}, "run_times": ["search for the step's paths with the learned potential PET-MAD and D3(BJ) (197 atoms): 10,263 s on 16 vCPUs (AMD EPYC).", "first guesses at the step's saddles with the learned potential PET-MAD and D3(BJ) (197 atoms): 976 s on 16 vCPUs (AMD EPYC).", "searches for saddles and their ends with a learned potential, and not DFT, 3 runs (197 atoms): 46 to 427 s each on one shared H100.", "turning groups about their bonds, with no energies: 5 s on 4 vCPUs (AMD EPYC).", "relaxations with a learned potential, and not DFT, 2 runs (186 to 197 atoms): 44 to 63 s each on one shared H100.", "checks of the proposed structures with the learned potential PET-MAD and D3(BJ), 2 runs (197 atoms): 59 to 1,024 s each on 8 vCPUs (AMD EPYC, Intel Xeon).", "r²SCAN+rVV10 relaxation in our DFT code, with the learned potential PET-MAD choosing the steps, 11 runs (176 to 197 atoms): 45 to 348 s each on 16 vCPUs (AMD EPYC, Intel Xeon).", "r²SCAN+rVV10 single point in our DFT code, with a search for lower electronic states, 14 runs (176 to 197 atoms): 79 to 290 s each on 16 vCPUs (AMD EPYC, Intel Xeon).", "r²SCAN+rVV10 relaxation of a molecule in our DFT code, with the learned potential PET-MAD choosing the steps, 3 runs (11 to 21 atoms): 18 to 28 s each on 8 vCPUs (AMD EPYC).", "r²SCAN+rVV10 single point of a molecule in our DFT code, with a search for lower electronic states, 3 runs (11 to 21 atoms): 28 to 81 s each on 8 vCPUs (AMD EPYC, AMD EPYC 9755).", "r²SCAN+rVV10 search for saddles and their ends in our DFT code, with the learned potential PET-MAD choosing the steps, 3 runs (197 atoms): 1,703 to 5,406 s each on 16 vCPUs (AMD EPYC, Intel Xeon).", "search for the lowest product with the learned potential PET-MAD and D3(BJ) (197 atoms): 713 s on 16 vCPUs (AMD EPYC).", "rev-vdW-DF2 single point in our DFT code, with a search for lower electronic states, 2 runs (176 to 186 atoms): 68 to 78 s each on 16 vCPUs (AMD EPYC).", "RPBE single point in our DFT code, with a search for lower electronic states, 2 runs (176 to 186 atoms): 50 to 199 s each on 16 vCPUs (Intel Xeon).", "HSE06-D3(BJ) single point in our DFT code, with a search for lower electronic states, 2 runs (176 to 186 atoms): 21 s each on one H100.", "rev-vdW-DF2 single point of a molecule in our DFT code, with a search for lower electronic states, 2 runs (11 to 21 atoms): 24 s each on 8 vCPUs (AMD EPYC, Intel Xeon).", "RPBE single point of a molecule in our DFT code, with a search for lower electronic states, 2 runs (11 to 21 atoms): 14 s each on 8 vCPUs (AMD EPYC).", "HSE06-D3(BJ) single point of a molecule in our DFT code, with a search for lower electronic states (21 atoms): 9 s on one H200.", "HSE06-D3(BJ) single point of a molecule in our DFT code, with a search for lower electronic states (11 atoms): 32 s on 8 vCPUs (AMD EPYC).", "rev-vdW-DF2 single points on 4 structures in our DFT code, with a search for lower electronic states (197 atoms): 1,009 s on 16 vCPUs (Intel Xeon).", "RPBE single points on 4 structures in our DFT code, with a search for lower electronic states (197 atoms): 177 s on 16 vCPUs (AMD EPYC).", "HSE06-D3(BJ) single points on 4 structures in our DFT code, with a search for lower electronic states (197 atoms): 73 s on one H100.", "r²SCAN+rVV10 force constants by finite differences in our DFT code, 5 runs (176 to 197 atoms): 352 to 3,973 s each on 16 vCPUs (AMD EPYC, AMD EPYC 9755, Intel Xeon).", "r²SCAN+rVV10 force constants by finite differences in our DFT code, 2 runs (11 to 21 atoms): 240 to 346 s each on 8 vCPUs (AMD EPYC, Intel Xeon)."]}